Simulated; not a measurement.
{"material": "A free film of tetragonal (P4₂/nmc) HfO2 with (001) faces, 6 layers of cations thick, at its crystal's own lattice, with 3 × (H2O taken up) on each face of the cell", "series": ["A free film of tetragonal (P4₂/nmc) HfO2 with (001) faces, 6 layers of cations thick, at its crystal's own lattice, with both faces ended alike. What changes is the ending.", "A free film of HfO2 with faces that come from the fluorite cube's {100}, 6 layers of cations thick, at its crystal's own lattice, with 3 × (H2O taken up) on each face of the cell. What changes is the phase and its face.", "A free film of tetragonal (P4₂/nmc) HfO2 with (001) faces, 6 layers of cations thick, at its crystal's own lattice, with n × (H2O taken up) on each face of the cell. What changes is the number n.", "A free film of a compound in the phase tetragonal (P4₂/nmc) with (001) faces, 6 layers of cations thick, at its crystal's own lattice, with 3 × (H2O taken up) on each face of the cell. What changes is the compound."], "method": "Plane-wave PAW DFT in VASP 6.6.1, with static nuclei and a 600 eV cutoff, on a neutral periodic film of Hf12O30H12 with 14 Å of vacuum and a dipole correction. It was cut from the crystal's r²SCAN+rVV10 structure (indexed on a cell of 3.565, 3.565 and 5.157 Å at 90.0°, 90.0° and 90.0°), with a face of 5.042 × 5.042 Å at 90.0°. Energies are on a 2×2 k-mesh that is shifted off Γ. Levels are on a 2×2 one with Γ, which can miss a band's edge, and so are HSE06's energies, as differences from r²SCAN+rVV10's. One-shot HSE06 is HSE06's energy and levels on r²SCAN+rVV10's orbitals, without self-consistency. There is no vibrational energy, substrate or electrode. The learned potential PET-MAD, with an electrostatic term of ours, relaxed 710 arrangements of a face on 1 cut of the crystal, with the inside held, and then 92 whole films. It also relaxed 5 starts made from the forms that like films take at another thickness or strain, in a smaller cell or in a like compound. This film comes from such a start. With steps from PET-MAD, r²SCAN+rVV10 relaxed 9 structures, and this is the lowest that keeps the phase. The others ended +0.00, -1.23, -1.35, -1.37, -1.43, -1.47, -1.51 and -1.78 eV from it. One that only DFT keeps may have little or no barrier against leaving its phase. No larger cell was searched, and no other phase unless this film or a like one fell into it. Every atom was free, with no symmetry. The other functionals' values are single points on that structure and on its crystal's. By our own marks, a film keeps its phase if at most a twentieth of its middle layers' bonds break, as few are new, and as vectors they lie within 0.3 Å of the crystal's on average, and keep 40% of the differences between their lengths. A bond that moves by over 1.2 Å counts as broken.", "known_errors": ["r²SCAN+rVV10's adsorption energies of water, with no vibrations, against 10 heats measured on oxides' powders: 39% off on average (our mark is 25%), and 10 are too large in size; the changes between them are 59% off (mark 50%), and 26 of 33 go the right way. This missed our marks.", "r²SCAN+rVV10's adsorption energies of water and ammonia, with no vibrations, against 6 from thermal desorption off single faces of TiO2 and MgO: 24% off on average (our mark is 25%), and 5 are too large in size; the changes between them are 40% off (mark 50%), and 6 of 6 go the right way. This met our marks.", "r²SCAN+rVV10's surface energies with water, against 7 measured on powders: 62% off on average (our mark is 25%), and 0 are too large in size; the changes between them are 92% off (mark 50%), and 13 of 17 go the right way. This missed our marks.", "The crystals' ionisation energies in HSE06, one-shot or self-consistent, against 9 from photoemission on oxides and GaN: 7% off on average (our mark is 10%), and 3 are too large in size; the changes between them are 71% off (mark 50%), and 24 of 27 go the right way. This missed our marks.", "A search with twice the effort, from another seed, found a lower form, by over 0.02 J/m², in 3 of 34 films with an ending or moved ions that keep their phase. The largest gain was 0.09 J/m², or 8% of their mean surface energy.", "The records give the forms so found, but a film with no such start may have missed as much.", "With hydrogen on the faces, the levels depend on which of several nearly tied arrangements is lowest. In 33 of our first 94 watered films with several forms, those within 0.1 eV of each other differed by over 0.5 eV in the vacuum's step, and by up to 1.9 eV, or 30% of an ionisation energy.", "In PBEsol, Quantum ESPRESSO's energies for each area differ from VASP's by 1.1% on average, in 82 of our bare films.", "On average over the 348 of our bare HfO2 films that had both, one-shot HSE06 differs from self-consistent HSE06 by 0.3% in the energy for each area, +0.05 eV (+0.6%) in the ionisation energy and +0.13 eV (+2.5%) in the gap.", "Another code, our DFT code, with its own PAW files, puts the polar, antipolar and tetragonal crystals' r²SCAN+rVV10 energies over the monoclinic's within 2.1 meV per cation of VASP's, and within 3.5%."], "doubts": ["Some of these results are doubtful; see the notes after them."], "thickness_at_the_crystal's_density_nm": 1.55, "r²SCAN+rVV10_phase": "Of the 48 bonds that its middle has as cut, it has broken 0, and it has made 0 new. As vectors they lie 0.02 Å from the crystal's, and have 99% of the differences between their lengths. The coordination there is 6.8. So it keeps its phase. It is only metastable, as another film that was found lies 1.78 eV a cell (148 meV per cation) lower in r²SCAN+rVV10, at the same lattice. Of the 48 bonds that that one's middle has as cut, it has broken 6, and it has made 0 new. As vectors they lie 0.64 Å from the crystal's, and have 166% of the differences between their lengths. The coordination there is 6.7. So it has left its phase, as it was cut. Of the compound's crystals that we calculated, each turned and strained to fit, the nearest to its middle is monoclinic (P2₁/c), with the atoms a root-mean-square 0.09 Å off, and the next is non-polar orthorhombic (Pbcn), at 0.37 Å.", "energies": {"about": "The film's energy over that of its crystal and the gases, for the area of its two faces, so it's their mean. The cell takes up 6 H2O, as free molecules at 0 K.", "surface_energy_J_per_m2": {"r²SCAN+rVV10": -0.3, "r²SCAN": -0.267, "PBEsol": -0.415, "LDA": -0.941, "one-shot HSE06": -0.037, "HSE06": -0.046}, "the_compound's_usual_phase": "monoclinic (P2₁/c)", "the_film's_energy_over_that_phase's_crystal_and_the_gases_meV_per_cation": {"r²SCAN+rVV10": 48.4, "r²SCAN": 77.0, "PBEsol": 25.1, "LDA": -134.3, "one-shot HSE06": 145.8, "HSE06": 142.5}, "its_own_crystal's_part_of_that_meV_per_cation": {"r²SCAN+rVV10": 127.8, "r²SCAN": 147.5, "PBEsol": 134.8, "LDA": 114.6, "one-shot HSE06": 155.5, "HSE06": 154.7}, "coverage": "11.80 × (H2O taken up) per nm²", "energy_of_the_change_from_the_bare_film_eV": {"for": "each (H2O taken up)", "r²SCAN+rVV10": -1.097, "r²SCAN": -0.927, "PBEsol": -0.983, "LDA": -1.422, "one-shot HSE06": -0.724, "HSE06": -0.727, "methods_agree_on_the_sign": "yes"}}, "r²SCAN+rVV10_stress": {"about": "The film's stress beyond its crystal's, as the mean of its two faces. It's positive where a face would shrink, and x is along the cell's first axis.", "surface_stress_N_per_m": {"xx": -0.6, "yy": -0.59, "xy": -1.67}}, "levels_eV": {"the_top's_vacuum_over_the_bottom's": {"r²SCAN+rVV10": 0.04, "r²SCAN": 0.04, "PBEsol": 0.04, "LDA": 0.04, "HSE06": 0.04}, "about_the_edges": "Against the vacuum beside each face. The film's own edges are its last filled and first empty levels, wherever in the film they lie. The crystal's edges are those of the bulk, placed by the mean potential at the middle layers' cations, so they leave out surface states and confinement.", "the_film's_own_edges": {"r²SCAN+rVV10": {"top": {"ionisation_energy": 5.59, "electron_affinity": 0.83}, "bottom": {"ionisation_energy": 5.55, "electron_affinity": 0.8}, "gap": 4.76}, "one-shot HSE06": {"top": {"ionisation_energy": 6.35, "electron_affinity": 0.75}, "bottom": {"ionisation_energy": 6.31, "electron_affinity": 0.71}, "gap": 5.6}, "HSE06": {"top": {"ionisation_energy": 6.32, "electron_affinity": 0.88}, "bottom": {"ionisation_energy": 6.28, "electron_affinity": 0.84}, "gap": 5.44}}, "the_crystal's_edges": {"r²SCAN+rVV10": {"top": {"ionisation_energy": 5.75, "electron_affinity": 0.58}, "bottom": {"ionisation_energy": 5.71, "electron_affinity": 0.54}, "gap": 5.17}, "one-shot HSE06": {"top": {"ionisation_energy": 6.46, "electron_affinity": 0.11}, "bottom": {"ionisation_energy": 6.42, "electron_affinity": 0.07}, "gap": 6.35}, "HSE06": {"top": {"ionisation_energy": 6.45, "electron_affinity": 0.2}, "bottom": {"ionisation_energy": 6.42, "electron_affinity": 0.17}, "gap": 6.25}}, "change_in_the_crystal's_ionisation_energy_from_the_bare_film_as_the_faces'_mean": {"r²SCAN+rVV10": -2.58, "one-shot HSE06": -2.58, "HSE06": -2.61, "methods_agree_on_the_sign": "yes"}}, "r²SCAN+rVV10_structure": {"about": "Coordinations are Hoppe's effective ones, with their weighted bond lengths. An anion's charge is Bader's, with its hydrogens'. A face's anions are those down to 1.2 Å under its outer layer of cations.", "space_group_within_0.05_A": "P1", "its_cut_leaves_two_like_faces": true, "the_crystal": {"coordination": 6.8, "bond_A": 2.143, "bader_charge_e": 2.67, "anions": ["8 O on 4 cations at 2.21 Å, -1.33 e"]}, "layers_of_cations_from_the_top": {"coordination": [6.6, 6.8, 6.8, 6.8, 6.8, 6.6], "bond_A": [2.145, 2.143, 2.144, 2.144, 2.143, 2.145], "bader_charge_e": [2.66, 2.67, 2.67, 2.67, 2.67, 2.66]}, "spacings_between_them_A": [2.574, 2.578, 2.577, 2.578, 2.574], "their_changes_from_the_crystal's_percent": [-0.2, 0.0, -0.1, 0.0, -0.2], "each_face's_anions_and_any_foreign_ones_inside": {"top": ["1 O on 2 cations at 2.01 Å, -1.26 e", "2 O on 4 cations at 2.21 Å, -1.33 e", "2 OH on 2 cations at 2.24 Å, -0.69 e", "1 OH2 on 0 cations, -0.03 e", "1 OH2 on 2 cations at 2.44 Å, -0.01 e"], "bottom": ["1 O on 2 cations at 2.01 Å, -1.26 e", "2 O on 4 cations at 2.21 Å, -1.33 e", "2 OH on 2 cations at 2.24 Å, -0.69 e", "1 OH2 on 0 cations, -0.03 e", "1 OH2 on 2 cations at 2.43 Å, -0.01 e"]}, "cell_A": [[5.042, 0.0, 0.0], [0.0, 5.042, 0.0], [0.0, 0.0, 35.3]], "fractional_positions": {"H": "0.2005 0.6267 0.8010; 0.2377 0.6395 0.7571; 0.6661 0.7298 0.7503; 0.2752 0.2369 0.7463; 0.5139 0.9676 0.7273; 0.0230 0.5269 0.7107; 0.0249 0.0245 0.2892; 0.4663 0.5145 0.2728; 0.7348 0.2779 0.2537; 0.2281 0.6692 0.2498; 0.1340 0.2396 0.2428; 0.1152 0.2014 0.1990", "O": "0.3166 0.5713 0.7810; 0.6566 0.8116 0.7256; 0.3189 0.1626 0.7218; 0.1666 0.6687 0.7106; 0.8099 0.3108 0.7093; 0.7524 0.7550 0.6542; 0.2442 0.2502 0.6520; 0.2574 0.7505 0.6392; 0.7410 0.2542 0.6386; 0.7509 0.7480 0.5804; 0.2488 0.2533 0.5797; 0.2511 0.7527 0.5660; 0.7484 0.2477 0.5658; 0.7499 0.7514 0.5073; 0.2508 0.2494 0.5069; 0.7502 0.2515 0.4930; 0.2504 0.7492 0.4928; 0.7473 0.7485 0.4343; 0.2519 0.2509 0.4338; 0.7524 0.2488 0.4202; 0.2475 0.7512 0.4196; 0.7526 0.7420 0.3614; 0.2496 0.2593 0.3606; 0.7493 0.2449 0.3480; 0.2527 0.7548 0.3458; 0.8090 0.8113 0.2907; 0.1667 0.1681 0.2894; 0.6601 0.3206 0.2783; 0.3099 0.6579 0.2745; 0.0624 0.3179 0.2191", "Hf": "0.9988 0.0137 0.6832; 0.5073 0.4874 0.6817; 0.0035 0.5036 0.6102; 0.4982 0.9988 0.6089; 0.5001 0.4993 0.5365; 0.0001 0.0018 0.5364; 0.5010 0.0002 0.4636; 0.9996 0.5007 0.4633; 0.4986 0.4984 0.3912; 0.0035 0.0042 0.3897; 0.9858 0.5089 0.3183; 0.5118 0.0002 0.3168"}}, "notes_on_the_results": {"doubts": ["Any faces with which it leaves its phase are passed over, so its faces needn't be those that it has at other thicknesses.", "The bare film that its change counts from is only metastable, 0.19 J/m² over one that has left the phase, in r²SCAN+rVV10.", "No barrier towards the lower film was calculated, so this one may only rest on a shoulder on the way there.", "Some of its molecules are on no cation, and can turn at little cost, so its levels and the vacuum's step are those of just one of many nearly tied arrangements."]}, "run_times": ["a crystal's r²SCAN+rVV10 relaxation in VASP, with steps from PET-MAD, 6 runs (12 atoms): 264 to 519 s each on 8 vCPUs (AMD EPYC).", "a search of the faces with the learned potential PET-MAD, 5 runs (36 to 54 atoms): 180 to 716 s each on 16 vCPUs (AMD EPYC, Intel Xeon).", "a film's r²SCAN+rVV10 relaxation in VASP, with steps from PET-MAD, 12 runs (36 to 54 atoms): 449 to 2,139 s each on 16 vCPUs (AMD EPYC, Intel Xeon).", "relaxations with the learned potential PET-MAD, 6 runs (36 to 54 atoms): 40 to 152 s each on 8 vCPUs (AMD EPYC, Intel Xeon).", "a film's single points in VASP, in r²SCAN+rVV10, r²SCAN, PBEsol and the LDA, with Bader's charges by critic2, 2 runs (36 to 54 atoms): 533 to 816 s each on 16 vCPUs (AMD EPYC, Intel Xeon).", "a film's one-shot HSE06 single point in VASP, after one in r²SCAN+rVV10, 2 runs (36 to 54 atoms): 317 to 655 s each on 16 vCPUs (AMD EPYC).", "a film's HSE06 single point in VASP, after one in r²SCAN+rVV10, 2 runs (36 to 54 atoms): 1,336 to 2,308 s each on 32 vCPUs (AMD EPYC, Intel Xeon).", "a crystal's single points in VASP, in r²SCAN+rVV10, r²SCAN, PBEsol and the LDA, with Bader's charges by critic2, 2 runs (12 atoms): 239 to 288 s each on 8 vCPUs (AMD EPYC).", "a crystal's one-shot HSE06 single point in VASP, after one in r²SCAN+rVV10, 3 runs (12 atoms): 135 to 173 s each on 8 vCPUs (AMD EPYC).", "a crystal's HSE06 single point in VASP, after one in r²SCAN+rVV10 (12 atoms): 555 s on 16 vCPUs (AMD EPYC).", "a crystal's HSE06 single point in VASP, after one in r²SCAN+rVV10, 2 runs (12 atoms): 583 to 947 s each on 32 vCPUs (AMD EPYC).", "a crystal's r²SCAN+rVV10 relaxation in VASP, with steps from PET-MAD, 3 runs (12 to 24 atoms): 415 to 482 s each on 16 vCPUs (AMD EPYC).", "a crystal's single points in VASP, in r²SCAN+rVV10, r²SCAN, PBEsol and the LDA, with Bader's charges by critic2 (12 atoms): 176 s on 16 vCPUs (AMD EPYC).", "a molecule's r²SCAN+rVV10 relaxation in VASP, and its single points in the other functionals (3 atoms): 457 s on 16 vCPUs (AMD EPYC)."]}